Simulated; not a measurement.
{"formula": "CuC12N4H8Br2", "space_group": "P-1", "property": "orbital make-up of the electronic states", "method": {"name": "r²SCAN+rVV10, with Löwdin's projections of the states", "program": "our DFT code", "known_error": "In our tests on 61 crystals, our DFT code and VASP agreed within 0.05 eV on a centre and 1 point on a share nine times in ten, but another choice of orbitals often changes a share by 10 to 60% of itself, and typically moves a centre by 0.1 eV, or by 0.3 for an early metal's d and 0.7 for a metal's p."}, "notes": ["Our DFT code projects the states on free atoms' orbitals, made orthogonal by Löwdin's method, and our own script averages over energy, so counts and shares are approximate.", "A shell's centre is the mean energy of the middle 80% of its filled states, over all its element's atoms, and its marks are the means around their 10% and 90% points. Its count includes its share of the bonds, so a formally empty shell has one too.", "Energies are from the valence-band top, and states are counted down to −12 eV. A shell may have gaps between its marks, so its centre is a mean and needn't be a level. Weight in a distant band can pull a mark far out, and the centre too.", "The shares of the highest filled and the lowest empty state are means over any states that are degenerate with them. Those within 0.3 eV can differ, since a flatter band nearby can outweigh that state.", "The rest of the states lies in shells that aren't named, such as most elements' outer s, or in no orbital, as between the atoms. Most metals' empty p shells aren't projected on, so their neighbours' counts and shares take in part of that weight.", "These states are calculated without spin–orbit coupling, which would split Br 4p.", "The remaining notes are on the crystal's structure and ground state.", "Without a U, the gap in r²SCAN+rVV10 of a compound with moments on an open d shell can be several times too narrow.", "r²SCAN+rVV10 can choose the wrong magnetic order, or give one to a crystal that really has none."], "caution": "Some of these results are doubtful; see the notes after them.", "values": {"filled_shells": {"Cu 3d": {"electrons_per_atom": 9.4, "centre_eV": -2.19, "lower_mark_eV": -4.0, "upper_mark_eV": -0.8}, "C 2p": {"electrons_per_atom": 2.6, "centre_eV": -5.74, "lower_mark_eV": -10.1, "upper_mark_eV": -2.3}, "N 2p": {"electrons_per_atom": 3.4, "centre_eV": -4.6, "lower_mark_eV": -7.5, "upper_mark_eV": -2.5}, "H 1s": {"electrons_per_atom": 0.7, "centre_eV": -6.6, "lower_mark_eV": -10.3, "upper_mark_eV": -4.0}, "Br 4p": {"electrons_per_atom": 5.6, "centre_eV": -1.18, "lower_mark_eV": -2.9, "upper_mark_eV": -0.6}}, "shares_within_0.3_eV_of_the_valence_band_top_percent": {"Br 4p": 48, "Cu 3d": 25, "N 2p": 15, "C 2p": 3, "H 1s": 1, "the rest": 7}, "shares_within_0.3_eV_of_the_conduction_band_bottom_percent": {"Cu 3d": 49, "Br 4p": 29, "N 2p": 11, "C 2p": 3, "H 1s": 1, "the rest": 7}, "shares_of_the_highest_filled_state_percent": {"Br 4p": 47, "Cu 3d": 25, "N 2p": 16, "C 2p": 4, "H 1s": 1, "the rest": 7}, "shares_of_the_lowest_empty_state_percent": {"Cu 3d": 50, "Br 4p": 27, "N 2p": 11, "C 2p": 3, "H 1s": 2, "the rest": 7}, "other_spins_edge_below_the_valence_band_top_eV": 0.51, "other_spins_edge_above_the_conduction_band_bottom_eV": 0.96, "top_and_bottom_have_opposite_spins": true}, "structure": {"cell": {"a": 7, "b": 7.041, "c": 7.91, "alpha": 116.08, "beta": 106.94, "gamma": 100.02}, "sites": [["Cu", "1a", 0, 0, 0], ["C", "2i", 0.2029, 0.1663, 0.4398], ["C", "2i", 0.3127, 0.2467, 0.7906], ["C", "2i", 0.3681, 0.2437, 0.6305], ["C", "2i", 0.3851, 0.7222, 0.5163], ["C", "2i", 0.4203, 0.696, 0.3453], ["C", "2i", 0.4428, 0.1883, 0.2962], ["N", "2i", 0.2403, 0.1353, 0.2755], ["N", "2i", 0.257, 0.2334, 0.9103], ["H", "2i", 0.0382, 0.1284, 0.4185], ["H", "2i", 0.2248, 0.6732, 0.5059], ["H", "2i", 0.2894, 0.6321, 0.1977], ["H", "2i", 0.4662, 0.1589, 0.1587], ["Br", "2i", 0.1325, 0.6925, 0.8579]], "relaxed_in": "r²SCAN+rVV10", "starting_structure": "a measured one from the Crystallography Open Database"}, "ground_state": {"method": "r²SCAN+rVV10", "program": "our DFT code", "energy_above_hull_meV_per_atom": 305, "magnetic_order": "ferromagnetic", "kind_of_order_is_decided_in_this_method": false}, "notes_on_the_results": {"notes": ["What a shell has below the lowest energy that is counted, as in the 2s bands of N, O and F, is left out, so its count can be short. That limit may run through a band here, so the marks and centres of C 2p and H 1s may depend on it.", "The remaining notes are on the crystal's structure and ground state.", "Its volume ends 5% smaller than in the measured structure from which it began. The calculation leaves out thermal and zero-point expansion.", "The magnetic order is undecided, since the lowest states are too close to rank with confidence."]}, "run_times": {"this_property": ["Our DFT code, r²SCAN+rVV10 single point with density of states (27 atoms, 80 k-points, 810-point k-mesh for the density of states, spin-polarised): 2.5 min on 16 vCPUs (AMD EPYC)."]}}